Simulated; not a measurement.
{"formula": "Na2YOsO6", "space_group": "P2_1/c", "property": "Mössbauer parameters", "of": {"nucleus": "189Os"}, "method": {"name": "r²SCAN", "program": "dft", "known_error": "These runs use the DFT code's usual PAW data, as the ground state did."}, "notes": ["The parameters are for atoms at rest. Velocities are for the γ ray of 36.2 keV. The coupling is eQVzz, for the ground level's tabulated quadrupole moment Q of +860 mb (Stone, IAEA, INDC(NDS)-0833, 2021).", "The hyperfine field rests on the calculated magnetic order, leaves out its orbital and dipolar parts, which can be as large, and isn't given as a value. It has hardly been tested at this nucleus, and may be several times off.", "The isomer shift is against a source of ¹⁸⁹Ir, from the density at the nucleus by a straight line that is fitted to the measured shifts of 5 sites. So few sites, none of them in an alloy, make the known error itself unsure, and three of them are complex ions, which we calculated in salts of our own choice. We haven't compared this nucleus's calculated couplings with measured ones.", "Spin–orbit coupling is left out, which can move the gradients at and beside Os. In our tests it moved some heavy elements' by next to nothing, and Bi's in Bi₂Se₃ by over half.", "The gradients are those of the magnetic state, whose order, uneven filling of the orbitals or slight distortion can give a site a gradient or an asymmetry that the structure's symmetry forbids.", "The gradient at Os depends on how its open d shell is filled, which spin–orbit coupling, left out here, can change. In our tests on four salts of Fe with nearly degenerate d orbitals, the splittings were mostly 1.6 to 3 times too large.", "The remaining notes are on the crystal's structure and ground state.", "Without a U, r²SCAN can turn an insulating oxide or halide with moments into a metal.", "The magnetic orders were compared without spin–orbit coupling, which is strong on Os, and can change which is lowest.", "r²SCAN can give a metal moments that are too large, or that the real one lacks, and can choose the wrong order."], "caution": "Some of these results are doubtful; see the notes after them.", "values": {"sites": {"Os": {"isomer_shift_mm_per_s": -1.86, "quadrupole_coupling_mm_per_s": -2.87, "Vzz_1e21_V_per_m2": -4.03, "asymmetry": 0.49, "Vzz_axis": "at 31° to its shortest bond (to O)", "contact_hyperfine_field_T": null}}}, "structure": {"cell": {"a": 5.554, "b": 5.678, "c": 9.66, "beta": 124.61}, "sites": [["Na", "4e", 0.2599, 0.0413, 0.7499], ["Y", "2a", 0, 0, 0], ["Os", "2d", 0.5, 0, 0.5], ["O", "4e", 0.1855, 0.0263, 0.2734], ["O", "4e", 0.2702, 0.6838, 0.0439], ["O", "4e", 0.3709, 0.2273, 0.049]], "relaxed_in": "r²SCAN", "starting_structure": "a calculated one from the Alexandria database"}, "ground_state": {"method": "r²SCAN", "program": "dft", "energy_above_hull_meV_per_atom": 18, "magnetic_order": "antiferromagnetic", "kind_of_order_is_decided_in_this_method": false}, "notes_on_the_results": {"notes": ["At Os, a coarser mesh of k-points changes the quadrupole coupling by 0.62 mm/s.", "At Os the calculation gives a contact hyperfine field of size 30.2 T.", "By Löwdin's projections in the DFT code, Os's d orbitals hold 5.46 electrons, and dxy + dx²−y² − (dxz + dyz)/2 − dz² is −0.03, with z along the axis of Vzz. These counts move charge from anions to cations, so they compare only between sites with like neighbours, and to about 0.03 electron. A positive imbalance makes Vzz more positive, but uneven p orbitals, which aren't counted, often outweigh it.", "The remaining notes are on the crystal's structure and ground state.", "The magnetic order is undecided, since the lowest states are too close to rank with confidence."]}, "run_times": {"this_property": ["r²SCAN single point with electric field gradients (40 atoms, 224 k-points, spin-polarised): 5.5 min on 16 vCPUs (Intel Xeon).", "r²SCAN single point with electric field gradients on a coarser k-mesh as a check (40 atoms, 120 k-points, spin-polarised): 2.9 min on 16 vCPUs (Intel Xeon).", "r²SCAN single point (40 atoms, 240 k-points, spin-polarised): 3.5 min on 16 vCPUs (Intel Xeon).", "Together these used 3.2 vCPU-hours."]}}